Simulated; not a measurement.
{"formula": "NbMn4Ni15", "space_group": "P4/mmm", "property": "orbital make-up of the electronic states", "method": {"name": "r²SCAN, with Löwdin's projections of the states", "program": "our DFT code", "known_error": "In our tests on 61 crystals, our DFT code and VASP agreed within 0.05 eV on a centre and 1 point on a share nine times in ten, but another choice of orbitals often changes a share by 10 to 60% of itself, and typically moves a centre by 0.1 eV, or by 0.3 for an early metal's d and 0.7 for a metal's p."}, "notes": ["Our DFT code projects the states on free atoms' orbitals, made orthogonal by Löwdin's method, and our own script averages over energy, so counts and shares are approximate.", "A shell's centre is the mean energy of the middle 80% of its filled states, over all its element's atoms, and its marks are the means around their 10% and 90% points. Its count includes its share of the bonds, so a formally empty shell has one too.", "Energies are from the Fermi level, and states are counted down to −12 eV, or −17 for Nb 4d. A shell may have gaps between its marks, so its centre is a mean and needn't be a level. Weight in a distant band can pull a mark far out, and the centre too.", "Densities of states are of both spins, and are converged to about 5%, except beside narrow peaks and in dips. Those at the Fermi level are averaged over about 0.1 eV, so beside a steep edge they take in its tail.", "The rest of the states lies in shells that aren't named, such as most elements' outer s, or in no orbital, as between the atoms. Most metals' empty p shells aren't projected on, so their neighbours' counts and shares take in part of that weight.", "The remaining notes are on the crystal's structure and ground state.", "r²SCAN can give a metal moments that are too large, or that the real one lacks, and can choose the wrong order."], "caution": "The crystal's structure or ground state is in some doubt; see the notes after the results.", "values": {"filled_shells": {"Nb 4d": {"electrons_per_atom": 4.4, "centre_eV": -3.63, "lower_mark_eV": -5.4, "upper_mark_eV": -1.2}, "Mn 3d": {"electrons_per_atom": 5.7, "centre_eV": -2.6, "lower_mark_eV": -4.6, "upper_mark_eV": -0.8}, "Ni 3d": {"electrons_per_atom": 8.8, "centre_eV": -2.19, "lower_mark_eV": -4.0, "upper_mark_eV": -0.8}}, "states_at_the_fermi_level_per_eV_per_atom": 0.47, "mean_states_per_eV_per_atom_in_ranges_from_the_fermi_level": {"−1.5 to 0 eV": 1.73, "−0.3 to 0 eV": 0.45, "0 to 0.3 eV": 0.55, "0 to 1.5 eV": 0.54}, "shares_at_the_fermi_level_percent": {"Ni 3d": 75, "Mn 3d": 6, "Nb 4d": 4, "the rest": 14}, "states_at_the_fermi_level_per_eV_per_atom_of_its_element": {"Nb 4d": 0.4, "Mn 3d": 0.14, "Ni 3d": 0.47}}, "structure": {"cell": {"a": 3.576, "c": 17.782}, "sites": [["Nb", "1a", 0, 0, 0], ["Mn", "2g", 0, 0, 0.205], ["Mn", "2g", 0, 0, 0.4014], ["Ni", "1c", 0.5, 0.5, 0], ["Ni", "2e", 0, 0.5, 0.5], ["Ni", "2h", 0.5, 0.5, 0.2018], ["Ni", "2h", 0.5, 0.5, 0.4009], ["Ni", "4i", 0, 0.5, 0.1027], ["Ni", "4i", 0, 0.5, 0.3023]], "relaxed_in": "r²SCAN", "starting_structure": "a calculated one from the Alexandria database"}, "ground_state": {"method": "r²SCAN", "program": "our DFT code", "energy_above_hull_meV_per_atom": 9, "magnetic_order": "ferromagnetic", "kind_of_order_is_decided_in_this_method": false}, "notes_on_the_results": {"notes": ["Within 1.5 eV of the Fermi level the density of states, per eV and atom and averaged over about 0.1 eV, is highest (2.64) at −1.25 eV. Within 1.5 eV of the Fermi level it is lowest (0.41) at −0.10 eV.", "The remaining notes are on the crystal's structure and ground state.", "The magnetic order is undecided, since the lowest states are too close to rank with confidence."]}, "run_times": {"this_property": ["Our DFT code, r²SCAN single point with density of states (20 atoms, 300 k-points, 1,296-point k-mesh for the density of states, spin-polarised): 5.2 min on 16 vCPUs (Intel Xeon)."]}}